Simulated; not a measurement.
{"formula": "Gd2BiO2", "space_group": "I4/mmm", "property": "phonon spectrum", "method": {"name": "harmonic phonons by finite displacements in r²SCAN", "program": "The DFT code for the forces and phonopy 4.13 for the interpolation, with our own scripts for the force constants and sums", "known_error": "In our tests on crystals that r²SCAN makes magnetic metals, the highest optical frequency at Γ, without any longitudinal shift, was typically 4% from the measured one and at worst 19% (12 crystals), but it gave a stable ferromagnet (hcp Co) a large imaginary mode in two programs."}, "notes": ["The force constants are from frozen waves at 5 distinct wavevectors, on a superlattice that is at least 7 Å across.", "Its magnetic state has less symmetry than its space group, as has any distortion that comes with it, which can split modes, and where it makes two kinds of one named point, the softer is listed.", "The electrons are smeared by 0.15 eV, which weakens any anomaly that comes from the Fermi surface.", "The sums over the modes are given whether or not the crystal survives to each temperature, and leave out anharmonicity, thermal expansion, the electrons' part and the spins' part.", "The k-points can move a metal's low modes far: in our tests a denser mesh raised one by half in one metal, and made a large imaginary one real in another.", "An instability that the Fermi surface causes between the calculated wavevectors could be missed, as could a weak one to a uniform strain.", "The Debye temperature is that of a Debye spectrum with the same mean frequency, and can lie far from the usual one, which rests on the sound waves.", "A negative frequency is an imaginary one.", "Wavevectors q are in the reciprocal axes of the conventional cell.", "The vibrations are calculated without spin–orbit coupling, which can shift them with such heavy atoms.", "The remaining notes are on the crystal's structure and ground state.", "Without a U, r²SCAN can turn an insulating oxide or halide with moments into a metal.", "r²SCAN can choose the wrong magnetic order in a metal."], "caution": "Some of these results are doubtful; see the notes after them.", "structure": {"cell": {"a": 3.909, "c": 13.64}, "sites": [["Gd", "4e", 0, 0, 0.3335], ["Bi", "2a", 0, 0, 0], ["O", "4d", 0, 0.5, 0.25]], "relaxed_in": "r²SCAN", "starting_structure": "a calculated one from the Materials Project"}, "values": {"has_imaginary_modes": false, "highest_frequency_cm-1": 583, "optical_frequencies_at_gamma_cm-1": [55, 55, 96, 119, 119, 188, 344, 358, 358, 431, 509, 509], "frequencies_at_zone_boundary_cm-1": {"q = (0, 0, 1)": [32, 32, 44, 44, 61, 79, 120, 120, 186, 347, 360, 360, 488, 509, 509], "q = (1/2, 0, 1/2)": [49, 55, 84, 88, 92, 99, 100, 179, 184, 356, 365, 441, 442, 503, 510], "q = (1/2, 1/2, 0)": [63, 64, 92, 110, 112, 126, 127, 197, 199, 320, 322, 335, 335, 577, 583]}, "dispersion_cm-1": {"(ζ, 0, 0)": {"ζ = 0": [0, 0, 0, 55, 55, 96, 119, 119, 188, 344, 358, 358, 431, 509, 509], "ζ = 1/4*": [23, 45, 50, 71, 89, 93, 115, 157, 180, 335, 385, 403, 427, 490, 520], "ζ = 1/2*": [51, 55, 81, 85, 96, 99, 100, 179, 184, 354, 367, 441, 443, 505, 508], "ζ = 3/4*": [37, 50, 68, 68, 74, 96, 115, 162, 177, 336, 385, 426, 444, 491, 522], "ζ = 1": [32, 32, 44, 44, 61, 79, 120, 120, 186, 347, 360, 360, 488, 509, 509]}, "(ζ, ζ, 0)": {"ζ = 0": [0, 0, 0, 55, 55, 96, 119, 119, 188, 344, 358, 358, 431, 509, 509], "ζ = 1/8*": [-15, 34, 46, 57, 82, 90, 130, 135, 183, 331, 371, 403, 416, 491, 524], "ζ = 1/4*": [37, 54, 56, 73, 87, 123, 140, 165, 177, 316, 374, 380, 439, 490, 552], "ζ = 3/8*": [61, 62, 83, 90, 98, 129, 139, 189, 190, 312, 340, 357, 371, 558, 571], "ζ = 1/2": [63, 64, 92, 110, 112, 126, 127, 197, 199, 320, 322, 335, 335, 577, 583]}, "(0, 0, ζ)": {"ζ = 0": [0, 0, 0, 55, 55, 96, 119, 119, 188, 344, 358, 358, 431, 509, 509], "ζ = 1/4*": [10, 10, 20, 54, 54, 95, 119, 119, 188, 345, 358, 359, 440, 509, 509], "ζ = 1/2*": [19, 19, 39, 51, 51, 91, 119, 120, 186, 345, 359, 359, 460, 509, 509], "ζ = 3/4*": [27, 27, 47, 47, 54, 84, 120, 120, 186, 346, 360, 360, 480, 509, 509], "ζ = 1": [32, 32, 44, 44, 61, 79, 120, 120, 186, 347, 360, 360, 488, 509, 509]}}, "density_of_states": {"bin_width_cm-1": 40, "percent_of_modes": [3, 19, 17, 9, 12, 0, 0, 2, 8, 9, 5, 4, 4, 6, 2]}, "mean_frequency_cm-1": 232, "mean_frequency_by_element_cm-1": {"Gd": 129, "Bi": 64, "O": 419}, "debye_temperature_of_the_mean_frequency_K": 446, "widest_gap_cm-1": 112, "branch_groups": [{"branches": 9, "range_cm-1": [0, 199], "kinetic_energy_percent": {"Gd": 65, "Bi": 33}}, {"branches": 6, "range_cm-1": [311, 583], "kinetic_energy_percent": {"O": 97}}], "zero_point_energy_meV_per_atom": 43.2, "vibrational_free_energy_meV_per_atom": {"50 K": 42, "100 K": 37, "200 K": 18, "298 K": -11, "600 K": -139, "1000 K": -367}, "vibrational_entropy_J_per_K_mol_atoms": {"50 K": 5.4, "100 K": 12.8, "200 K": 24.0, "298 K": 32.2, "600 K": 48.3, "1000 K": 60.7}, "isochoric_heat_capacity_J_per_K_mol_atoms": {"50 K": 8.1, "100 K": 13.3, "200 K": 19.0, "298 K": 21.7, "600 K": 24.0, "1000 K": 24.6}, "isochoric_specific_heat_at_298_K_J_per_g_K": 0.195, "mean_on_site_force_constant_N_per_m": {"Gd": 195, "Bi": 56, "O": 174}, "rms_displacement_along_one_axis_at_298_K_Å": null, "rms_displacement_along_one_axis_at_0_K_Å": null, "rms_displacement_by_axis_at_298_K_Å": null}, "ground_state": {"method": "r²SCAN", "program": "dft", "energy_above_hull_meV_per_atom": 0, "magnetic_order": "antiferromagnetic"}, "notes_on_the_results": {"notes": ["No mode is imaginary at the wavevectors that were calculated. Between them the interpolation dips to 15i cm⁻¹ in a few modes, which is probably its own error. Calculated directly at q = (1/8, 1/8, 0), where it gave 15i, the lowest mode is 26 cm⁻¹.", "The zone's boundary is listed only where a wave doubles the cell. The softest mode there has 92% of its kinetic energy on Gd, and moves the atoms mostly perpendicular to c.", "The displacements are unsettled and may be far off, and the sums at 50 to 200 K are less sure than the rest, since they rest on the longest waves, which the interpolation makes too soft.", "It's calculated as a metal, without LO–TO splitting, so if the real crystal has a gap, the top of each band of modes may be too low.", "The forces are those of its calculated antiferromagnetic order at 0 K.", "The dispersion's lines are in the reciprocal axes of the conventional cell, and run from Γ up to the wave that doubles the primitive cell. A point with * is interpolated, which is least sure for the lowest branches, and can make a real mode imaginary. On a superlattice under 10 Å across, a low mode with * can be off by half or more, as one was in our test of HfVGe. The moments make some equivalent directions unlike. Each line is only one of those, and its indices don't say which. Here the interpolation may well make the lowest modes too soft."]}, "run_times": {"this_property": ["r²SCAN single point, 29 runs (spin-polarised): from 33 s (10 atoms, 512 k-points) to 33 min (40 atoms, 120 k-points) on 16 vCPUs, summing to 3.4 h.", "phonopy, phonon spectrum and thermal properties from given force constants (5 atoms): 2 s on 4 vCPUs (Intel Xeon).", "phonopy, phonon density of states from given force constants (5 atoms): 1 s on 4 vCPUs (Intel Xeon).", "phonopy, phonon dispersion from given force constants (5 atoms): 1 s on 4 vCPUs (Intel Xeon).", "Together these used 55 vCPU-hours."]}}